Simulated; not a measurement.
{"material": "amorphous SiO₂/largely crystalline HfO₂ with an oxide layer of Cs", "family": "dipole layers between amorphous silica and largely crystalline hafnia", "design": {"dopant": "Cs", "codopant": null, "share": 50}, "added_cations_1e14_per_cm2": {"Cs": 7.26}, "method": "Learned potentials made this structure. NEP89 quenched the two films, and PET-MAD relaxed them, and then, with every mass set to 25 u, melted the middle of the stack at 5000 K, held it at 3200 K for 4.5 ps, cooled it to 1400 K in 9 ps and then to 100 K, and relaxed it. r²SCAN at 500 eV (PAW, Γ point, dipole correction) then relaxed it for up to 12 steps, towards 0.12 eV/Å. Atoms tagged 0 stayed where the potentials put them, and those tagged 2 moved as one body. The undoped stacks' and crystalline oxides' values were calculated beforehand in the DFT code, with the same PAW files. A threshold shift is the vacuum step of a blank, which is the same stack with a layer of HfO₂, less this stack's.", "check_against_measurements": "This method missed its check: for six elements, differences between mean shifts were 0.32 V off, where 0.25 was allowed and predicting no change gives 0.44. That supports a large change's direction, and not its size. The other quantities are unchecked. No measured shift was compared for Cs.", "limits": "There is no silicon channel, gate metal or fixed charge, and the layer was put at the interface by hand. The potentials have no explicit long-range electrostatics. PET-MAD's energies favour large dipoles more than r²SCAN's do, so it probably exaggerates differences between layers. The slab's free faces can set its gap. The melt's height is fixed by an assumed volume for each oxide, which the added thickness mostly repeats.", "note": "This is one small glass. Its step scatters from glass to glass by 0.6 to 1.2 V, depending on the layer, so only the mean of many is a prediction. A state's shares are as the DFT code divides it among the atoms, and another division would give other shares.", "zero_of_the_shifts": "The blank only adds HfO₂ to HfO₂, which should shift nothing, yet its vacuum step lies 0.26 ± 0.05 V from that of the stack with no layer, for an unknown cause. So the zero of these shifts is unsure by about that much, and those from the blank were mostly more negative than the measured ones.", "threshold_shift_of_all_cells_V": {"mean": -2.41, "standard_error": 0.131, "cells": 118, "mean_from_the_stack_with_no_layer": -2.133}, "r2SCAN": {"vacuum_step_hafnia_less_silica_eV": 0.606, "slab_gap_eV": 2.721, "highest_filled_state_shares": {"O": 0.95, "Si": 0.0, "Hf": 0.05, "Cs": 0.01}, "lowest_empty_state_shares": {"O": 0.59, "Si": 0.2, "Hf": 0.0, "Cs": 0.2}, "threshold_shift_V": -2.198, "largest_force_left_eV_per_angstrom": 0.479, "dopants": {"Cs": {"effective_coordination_number": 5.29, "oxygen_bond_angstrom": 3.068, "share_of_its_oxygens_on_Si": 0.35, "share_of_its_oxygens_on_Hf": 0.65}}, "Si_O_Si_bridges": 47, "oxygens_on_one_Si": 2, "O_O_bonds": 0}, "structure_from_the_learned_potentials": {"cell_angstrom": [10.5, 10.5, 30.0], "elements": "O O O Si O Si O Si O O O Si Si O Si O Si O O Si O O O Si Si O O O Si Si O Si O Si O Si O Si O Si O O Si O Si O O O O Si O O O O O O O O O O Si O Si O Si O O O O O Si O O O O O Hf O Hf Hf Hf Hf O O O O Hf O O Hf O O Hf O O Hf O O Hf O O O Hf O O O O Hf O Hf Hf O O O Hf O Hf O Hf O Hf O O Hf O O O O O O O O O O Hf Hf O Hf O Hf O O Hf O O Cs O O Cs O Cs Cs Cs Cs Cs Cs", "tags": "000101100101110000010110110111000110101010011011010010101100001101010001111121112211212122222212221121112121221222111212111222212112112122122112111111111111", "positions_angstrom": [[5.747, 2.725, 7.433], [1.735, 3.892, 5.465], [0.318, 4.396, 7.611], [6.213, 3.098, 8.96], [6.294, 5.914, 7.294], [4.24, 4.655, 10.962], [1.284, 3.857, 9.875], [0.259, 4.372, 5.984], [9.318, 0.576, 5.203], [8.231, 5.571, 12.055], [5.131, 6.697, 5.198], [9.876, 8.745, 11.036], [0.601, 5.062, 9.028], [0.7, 2.177, 11.835], [8.843, 1.992, 5.863], [10.344, 5.91, 5.581], [7.461, 5.685, 8.396], [9.013, 8.357, 5.843], [1.593, 8.544, 7.567], [6.79, 8.925, 10.819], [6.5, 4.325, 5.242], [5.714, 8.948, 9.59], [10.208, 10.123, 11.903], [5.953, 2.95, 5.844], [1.67, 7.967, 9.051], [6.486, 7.672, 11.86], [3.918, 0.04, 8.43], [9.82, 5.523, 9.965], [9.774, 5.804, 11.562], [4.311, 8.95, 8.767], [9.634, 3.344, 5.373], [9.035, 6.769, 6.045], [1.346, 0.962, 8.236], [1.41, 3.654, 11.466], [5.93, 2.176, 12.495], [6.416, 5.857, 5.664], [0.479, 8.652, 9.893], [2.049, 9.017, 6.084], [6.735, 1.871, 9.904], [10.226, 0.905, 8.266], [7.03, 6.346, 9.808], [4.352, 7.884, 7.536], [3.193, 3.701, 6.193], [1.493, 6.384, 8.895], [6.801, 6.112, 11.403], [0.735, 9.336, 5.227], [3.058, 8.505, 9.723], [5.643, 5.077, 11.863], [9.304, 1.963, 7.432], [6.915, 1.48, 11.514], [8.743, 6.346, 7.618], [9.842, 10.011, 7.54], [0.454, 4.826, 12.199], [4.4, 3.028, 5.28], [8.379, 8.799, 10.424], [3.531, 5.275, 6.674], [4.923, 3.754, 9.752], [3.46, 5.968, 10.742], [7.236, 1.981, 5.528], [2.794, 10.474, 6.192], [9.833, 9.723, 5.939], [7.792, 6.409, 5.09], [9.946, 1.19, 11.381], [8.525, 1.69, 11.951], [3.943, 6.858, 6.3], [9.813, 1.065, 9.798], [7.516, 4.09, 8.712], [10.092, 7.382, 11.948], [2.828, 7.73, 5.487], [3.059, 2.506, 7.315], [2.815, 0.906, 7.545], [6.643, 10.328, 11.597], [2.149, 7.904, 21.232], [5.346, 4.001, 17.747], [0.126, 7.819, 18.826], [4.325, 6.254, 15.948], [0.411, 5.612, 24.48], [2.089, 2.693, 21.3], [5.539, 2.382, 18.836], [0.464, 1.276, 20.812], [2.162, 8.277, 23.375], [7.41, 5.613, 24.48], [0.526, 2.477, 19.089], [7.475, 8.696, 18.767], [7.411, 6.866, 22.896], [3.652, 9.655, 19.542], [9.16, 8.276, 23.378], [5.9, 2.922, 20.928], [7.408, 4.142, 23.092], [5.657, 3.026, 23.382], [0.409, 9.392, 23.092], [9.159, 4.465, 24.907], [7.412, 0.361, 24.486], [7.408, 1.615, 22.904], [2.115, 9.399, 16.687], [0.41, 0.36, 24.486], [5.665, 9.714, 24.908], [2.16, 4.463, 24.91], [2.138, 3.943, 19.66], [9.029, 0.336, 20.541], [7.413, 9.394, 23.089], [5.492, 8.18, 21.185], [9.285, 9.286, 19.254], [3.58, 2.144, 19.341], [5.655, 1.658, 24.858], [3.727, 5.12, 20.213], [2.158, 6.906, 24.848], [0.472, 6.991, 20.712], [5.66, 6.908, 24.85], [3.909, 5.613, 24.478], [3.89, 7.076, 20.528], [3.907, 4.14, 23.09], [9.158, 9.712, 24.91], [9.162, 1.656, 24.858], [3.672, 0.896, 20.929], [9.342, 8.08, 21.116], [5.717, 9.336, 19.394], [2.157, 1.653, 24.861], [9.39, 1.901, 17.981], [5.657, 4.467, 24.904], [1.996, 8.958, 18.513], [5.592, 0.547, 18.011], [2.635, 7.043, 18.776], [2.158, 3.023, 23.385], [0.41, 6.865, 22.895], [3.91, 6.866, 22.895], [2.162, 9.711, 24.905], [9.22, 2.78, 21.325], [9.162, 6.906, 24.852], [2.005, 0.148, 21.432], [0.604, 5.144, 20.124], [0.41, 1.613, 22.903], [5.118, 7.252, 18.795], [5.821, 0.395, 20.693], [9.158, 3.025, 23.384], [4.107, 5.683, 17.737], [3.907, 1.614, 22.903], [5.663, 8.277, 23.376], [0.692, 10.316, 19.306], [3.912, 0.36, 24.486], [3.915, 9.393, 23.092], [2.498, 4.409, 17.749], [7.58, 1.725, 20.902], [0.41, 4.14, 23.093], [3.021, 3.644, 11.808], [7.425, 5.651, 20.236], [7.659, 2.393, 18.916], [9.175, 0.006, 17.569], [3.567, 0.704, 11.57], [9.543, 2.735, 16.319], [0.076, 5.557, 16.899], [10.303, 10.256, 15.047], [5.798, 8.716, 15.963], [6.721, 3.692, 14.84], [2.731, 1.758, 16.533], [2.978, 6.778, 13.499]]}, "structure_after_r2SCAN": {"cell_angstrom": [10.5, 10.5, 30.0], "elements": "O O O Si O Si O Si O O O Si Si O Si O Si O O Si O O O Si Si O O O Si Si O Si O Si O Si O Si O Si O O Si O Si O O O O Si O O O O O O O O O O Si O Si O Si O O O O O Si O O O O O Hf O Hf Hf Hf Hf O O O O Hf O O Hf O O Hf O O Hf O O Hf O O O Hf O O O O Hf O Hf Hf O O O Hf O Hf O Hf O Hf O O Hf O O O O O O O O O O Hf Hf O Hf O Hf O O Hf O O Cs O O Cs O Cs Cs Cs Cs Cs Cs", "tags": "000101100101110000010110110111000110101010011011010010101100001101010001111121112211212122222212221121112121221222111212111222212112112122122112111111111111", "positions_angstrom": [[5.747, 2.725, 7.433], [1.735, 3.892, 5.465], [0.318, 4.396, 7.611], [6.207, 3.1, 8.964], [6.294, 5.914, 7.294], [4.226, 4.645, 10.956], [1.283, 3.866, 9.872], [0.259, 4.372, 5.984], [9.318, 0.576, 5.203], [8.228, 5.568, 12.027], [5.131, 6.697, 5.198], [9.862, 8.745, 11.01], [0.612, 5.068, 9.03], [0.686, 2.178, 11.8], [8.843, 1.992, 5.863], [10.344, 5.91, 5.581], [7.461, 5.685, 8.396], [9.013, 8.357, 5.843], [1.593, 8.544, 7.567], [6.808, 8.911, 10.78], [6.5, 4.325, 5.242], [5.734, 8.94, 9.549], [10.147, 10.122, 11.879], [5.953, 2.95, 5.844], [1.684, 7.964, 9.057], [6.499, 7.672, 11.83], [3.918, 0.04, 8.43], [9.827, 5.542, 9.944], [9.773, 5.808, 11.546], [4.316, 8.951, 8.769], [9.634, 3.344, 5.373], [9.035, 6.769, 6.045], [1.346, 0.962, 8.236], [1.404, 3.654, 11.466], [5.858, 2.132, 12.397], [6.416, 5.857, 5.664], [0.496, 8.653, 9.891], [2.049, 9.017, 6.084], [6.738, 1.844, 9.842], [10.226, 0.905, 8.266], [7.027, 6.349, 9.792], [4.352, 7.884, 7.536], [3.193, 3.701, 6.193], [1.504, 6.386, 8.861], [6.794, 6.107, 11.389], [0.735, 9.336, 5.227], [3.072, 8.5, 9.72], [5.642, 5.07, 11.816], [9.304, 1.963, 7.432], [6.894, 1.459, 11.455], [8.743, 6.346, 7.618], [9.842, 10.011, 7.54], [0.424, 4.813, 12.193], [4.4, 3.028, 5.28], [8.383, 8.773, 10.35], [3.531, 5.275, 6.674], [4.918, 3.754, 9.73], [3.456, 5.956, 10.7], [7.236, 1.981, 5.528], [2.794, 10.474, 6.192], [9.833, 9.723, 5.939], [7.792, 6.409, 5.09], [9.921, 1.195, 11.386], [8.491, 1.731, 11.896], [3.943, 6.858, 6.3], [9.812, 1.055, 9.791], [7.516, 4.09, 8.712], [10.06, 7.39, 11.933], [2.828, 7.73, 5.487], [3.059, 2.506, 7.315], [2.815, 0.906, 7.545], [6.674, 10.311, 11.546], [2.984, 7.021, 20.713], [6.238, 3.11, 17.264], [1.014, 6.961, 18.363], [5.407, 5.397, 15.532], [1.255, 4.706, 23.961], [2.982, 1.777, 20.774], [6.47, 1.439, 18.28], [1.284, 0.464, 20.274], [3.006, 7.371, 22.856], [8.254, 4.707, 23.961], [1.386, 1.68, 18.594], [8.29, 7.67, 18.364], [8.255, 5.959, 22.377], [4.484, 8.767, 19.008], [10.004, 7.37, 22.859], [6.842, 2.058, 20.289], [8.252, 3.235, 22.573], [6.501, 2.119, 22.863], [1.253, 8.486, 22.573], [10.002, 3.559, 24.388], [8.255, -0.545, 23.967], [8.252, 0.708, 22.385], [2.982, 8.388, 16.12], [1.254, -0.546, 23.967], [6.509, 8.808, 24.388], [3.004, 3.557, 24.39], [3.038, 3.034, 19.133], [9.906, -0.584, 20.006], [8.257, 8.488, 22.57], [6.308, 7.321, 20.692], [10.072, 8.321, 18.78], [4.49, 1.253, 18.799], [6.499, 0.751, 24.339], [4.597, 4.252, 19.665], [3.002, 5.999, 24.328], [1.322, 6.08, 20.245], [6.504, 6.002, 24.331], [4.753, 4.707, 23.959], [4.729, 6.203, 20.042], [4.75, 3.234, 22.571], [10.002, 8.806, 24.391], [10.006, 0.749, 24.339], [4.488, 0.005, 20.394], [10.174, 7.158, 20.61], [6.534, 8.434, 18.88], [3.001, 0.747, 24.342], [10.41, 0.665, 17.472], [6.501, 3.561, 24.385], [2.821, 8.107, 17.978], [6.469, -0.426, 17.46], [3.519, 6.222, 18.227], [3.002, 2.116, 22.866], [1.254, 5.958, 22.376], [4.754, 5.959, 22.376], [3.006, 8.805, 24.386], [10.071, 1.875, 20.797], [10.006, 6.0, 24.333], [2.766, -0.781, 20.704], [1.526, 4.265, 19.61], [1.254, 0.707, 22.384], [5.984, 6.355, 18.339], [6.64, -0.469, 20.139], [10.002, 2.119, 22.865], [5.009, 4.823, 17.299], [4.751, 0.708, 22.384], [6.507, 7.371, 22.857], [1.375, 9.647, 18.433], [4.756, -0.546, 23.966], [4.758, 8.487, 22.572], [3.371, 3.563, 17.222], [8.452, 0.812, 20.36], [1.254, 3.234, 22.574], [3.016, 3.635, 11.792], [8.244, 4.757, 19.792], [8.617, 1.335, 18.304], [9.8, -1.166, 16.973], [3.523, 0.609, 11.766], [10.828, 1.349, 15.768], [0.694, 4.343, 16.68], [11.154, 9.088, 14.641], [7.228, 7.972, 15.55], [7.336, 3.436, 14.584], [3.534, 0.921, 16.014], [3.558, 6.586, 13.905]]}, "run_times": ["melt and quench of 2 cells with the learned potential PET-MAD, 64 runs (156 atoms): 2,062 to 5,764 s each on 4 vCPUs (AMD EPYC, Intel Xeon).", "r²SCAN relaxation, 125 runs (156 atoms): 145 to 1,074 s each on 16 vCPUs (AMD EPYC, Intel Xeon).", "HSE06 single point, 4 runs (156 atoms): 440 to 993 s each on 16 vCPUs (AMD EPYC, Intel Xeon)."]}